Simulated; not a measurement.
{"formula": "MgPd7Sb2As2", "space_group": "I4/mmm", "property": "Mössbauer parameters", "of": {"nucleus": "121Sb"}, "method": {"name": "r²SCAN", "program": "dft", "known_error": "In our tests its isomer shifts missed 16 measured ones by 0.5 mm/s on average, and its quadrupole couplings missed 83 measured ones of various elements, three of them Sb's, by 10% in the median."}, "notes": ["The parameters are for atoms at rest. Velocities are for the γ ray of 37.13 keV. The coupling is eQVzz, for the ground level's tabulated quadrupole moment Q of −543 mb (Stone, IAEA, INDC(NDS)-0833, 2021).", "The isomer shift is against InSb, from the density at the nucleus by a straight line that is fitted to the measured shifts of 16 sites. In our tests that line put InSb itself at +0.47 mm/s, and not at zero. How well it ranks similar crystals hasn't been tested.", "Spin–orbit coupling is left out, which can move the gradients at and beside Sb. In our tests it moved some heavy elements' by next to nothing, and Bi's in Bi₂Se₃ by over half."], "caution": "Some of these results are doubtful; see the notes after them.", "structure": {"cell": {"a": 3.893, "c": 30.176}, "sites": [["Mg", "2a", 0, 0, 0], ["Pd", "2b", 0, 0, 0.5], ["Pd", "4e", 0, 0, 0.302], ["Pd", "8g", 0, 0.5, 0.0677], ["Sb", "4e", 0, 0, 0.2133], ["As", "4e", 0, 0, 0.384]], "relaxed_in": "r²SCAN", "starting_structure": "a calculated one from the Alexandria database"}, "values": {"sites": {"Sb": {"isomer_shift_mm_per_s": -1.62, "quadrupole_coupling_mm_per_s": 3.37, "Vzz_1e21_V_per_m2": -7.68, "asymmetry": 0, "Vzz_axis": "along c (towards a neighbouring Pd)"}}}, "ground_state": {"method": "r²SCAN", "program": "dft", "energy_above_hull_meV_per_atom": 85, "magnetic_order": "none"}, "notes_on_the_results": {"notes": ["At Sb, a coarser mesh of k-points changes the quadrupole coupling by 0.40 mm/s.", "By Löwdin's projections, Sb's valence shell holds 1.76 s and 3.19 p electrons, of which the p orbital along the axis of Vzz holds 1.08 electrons, and the two across it 1.05 each on average. These counts move charge from anions to cations, so they compare only between sites with like neighbours, and to about 0.03 electron. In our tests an imbalance of under 0.2 electron followed the gradient poorly. In a few test crystals an s electron was worth about −19 mm/s of shift, and a p electron +1."]}, "run_times": {"this_property": ["r²SCAN single point with electric field gradients (12 atoms, 1,024 k-points): 21 s on 16 vCPUs (Intel Xeon).", "r²SCAN single point with electric field gradients (12 atoms, 400 k-points): 19 s on 4 vCPUs (Intel Xeon).", "r²SCAN single point (12 atoms, 400 k-points): 31 s on 4 vCPUs (Intel Xeon).", "Together these used 8.9 vCPU-minutes."]}}